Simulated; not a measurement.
{"formula": "V2O3", "space_group": "C2/c", "property": "vacancy", "of": {"defect": "O vacancy", "site": ["O", "8f", 0.1527, 0.4001, 0.7579], "charge": 0}, "method": {"name": "r²SCAN+U (U = 1 eV on V) supercell, relaxed in a fixed cell", "program": "dft"}, "notes": ["It is in an antiferromagnetic supercell of 80 atoms that repeats every 10.0 Å.", "With a U, the energy of elemental O has a shift that is fitted to measured formation enthalpies.", "In the compound the chemical potential of O is at most its element's, and wherever it is lower, the vacancy costs less by as much.", "Only the neutral defect was calculated, though in a crystal with a gap a charged one may cost less.", "An element's sites are numbered in the order in which the structure lists them.", "The remaining notes are on the crystal's structure and ground state.", "In our tests on oxides, the gap in r²SCAN with a U missed measured ones by 0.5 eV on average, and was about as often too wide as too narrow.", "r²SCAN+U can choose the wrong magnetic order, or give one to a crystal that really has none.", "With a U, an order of the d orbitals can distort a crystal far more than it really does."], "caution": "The crystal's structure or ground state is in some doubt; see the notes after the results.", "values": {"formation_energy_with_its_atom_put_in_its_element_eV": 6.06, "element_as": "O₂'s fitted energy", "change_of_net_moment_muB": 2.0}, "structure": {"cell": {"a": 8.631, "b": 5.074, "c": 5.545, "beta": 123.34}, "sites": [["V", "8f", 0.0955, 0.2469, 0.0482], ["O", "4e", 0, 0.0697, 0.25], ["O", "8f", 0.1527, 0.4001, 0.7579]], "relaxed_in": "r²SCAN+U (U = 1 eV on V)", "starting_structure": "a measured one from the Crystallography Open Database"}, "ground_state": {"method": "r²SCAN+U", "program": "dft", "energy_above_hull_meV_per_atom": 0, "magnetic_order": "antiferromagnetic", "kind_of_order_is_decided_in_this_method": false}, "notes_on_the_results": {"notes": ["Of the sites that DFT relaxed, the cheapest is O2.", "Relaxing moves the nearest atoms: 4 V by 0.07 Å outwards on average.", "The crystal's gap in r²SCAN+U is 0.77 eV, and the vacancy leaves 1.0 electrons in it, about 0.4 eV above the valence band. Further filled levels lie up to about 0.2 eV above the valence band.", "Taken as a simple anion's, the vacancy frees two electrons. A U can hold them on single atoms, so relaxations were started with them on chosen atoms, and with none chosen. In the lowest, they go mainly to 1 V at 2.0 Å and 1 V at 4.0 Å from the empty site. The moment within those atoms' spheres is 1.6 to 1.8 μB, against 1.5 in the crystal. Of the three starts, one ended in that state. The start on 1 V at 2.0 Å and 1 V at 3.4 Å ended with them partly on 1 V at 2.0 Å, 0.04 eV higher. The start with none chosen ended with them partly on 1 V at 2.0 Å, 0.04 eV higher. Other placements may be lower.", "A learned potential (PET-OMat) gave DFT its first guesses, and found no other low minimum by pushing the atoms around this vacancy. Also relaxed: O1, 0.05 eV higher (its largest move is V's 0.07 Å and its highest filled level lies about 0.3 eV above the valence band).", "The remaining notes are on the crystal's structure and ground state.", "The crystal's relaxation began in space group R-3c with 10 atoms in the primitive cell, and didn't keep that symmetry.", "The magnetic order is undecided, since the states that were compared may fill their orbitals differently.", "Against the structure on which the magnetic orders were first compared, the lowest one's relaxation strains the crystal by up to 2.5% and shifts atoms by up to 0.07 Å."]}, "run_times": {"this_property": ["The learned potential PET-OMat, relaxations of a supercell with a vacancy (79 atoms, 2 defect positions): 49 s on 16 vCPUs (Intel Xeon).", "r²SCAN+U relaxation in a fixed cell, 7 runs (16 k-points, spin-polarised): from 3.2 min (80 atoms, 5 steps) to 8.0 min (79 atoms, 7 steps) on 16 vCPUs, summing to 38 min.", "r²SCAN+U single point (20 atoms, 64 k-points, spin-polarised): 17 s on 4 vCPUs (AMD EPYC).", "r²SCAN+U single point, 3 runs (spin-polarised): from 19 s (20 atoms, 192 k-points) to 3.6 min (79 atoms, 48 k-points) on 16 vCPUs (AMD EPYC), summing to 6.0 min.", "Together these used 12 vCPU-hours.", "Its runs, timed or not, include those on the perfect crystal, but not any shared ones behind its element's energy."]}}